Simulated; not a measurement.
{"step": "cyclo[C(CH3)CH(SiI2)CHCHCH]* → (MeCp)* + SiI2*", "abbreviations": {"MeCp": "methylcyclopentadienyl, C6H7"}, "face": "ScSi(010)", "about": "Part of a network of reactions for the thermal atomic layer deposition of ScSi on itself. The slab was cut from the crystal at rev-vdW-DF2's lattice (a = 3.975, b = 9.870, c = 3.658 Å), and is 7.6 Å thick, with its lowest 50% of atoms held and Sc and Si outermost. In rev-vdW-DF2 it had the lowest surface energy of 26 endings of 9 low-index faces that aren't polar, each in its smallest cell, at chemical potentials midway between those of the film's equilibria with its two neighbouring solids. In rev-vdW-DF2's tests of this slab with Cl, CO and an adatom, a finer k-mesh than the energies' moved an energy of adsorption by up to 0.01 eV (0.6%), a wider cell (where the site was the same) by 0.007 eV (0.3%), and more held layers by 0.02 eV (1.1%), where the percentages are of those energies' mean size. Its low work function can bring the program's warning of density in the vacuum, but 7.5 Å more vacuum moved the energies of HN(CH₃)₂, CH₃ and Br by at most 0.001 eV (0.1% of their binding).", "method": "Plane-wave PAW DFT in our DFT code. rev-vdW-DF2 made the structures and vibrations, from starts that learned potentials proposed, and r²SCAN+rVV10, optB88-vdW and RPBE are single points on those structures. optB88-vdW is close kin to rev-vdW-DF2, so their agreement shows little, and RPBE has no dispersion, so it binds large fragments too weakly. A star marks what is adsorbed. Each fragment is alone in its cell on a clean face, where a film that grows is crowded and rough. Energies are electronic, with no zero-point energy unless they say so. The slab is Sc32Si32, with its lowest 32 atoms held, in a cell of 1.16 nm² by 25 Å, with a dipole correction. Its k-mesh is 2×2 shifted for structures and 3×3 for energies, which are extrapolated from a Gaussian smearing of 0.2 eV. Each energy had a search for lower electronic states. rev-vdW-DF2's also tested for a magnet, and the other methods have spin only where it found one. Wavenumbers are with the slab held still, so by the reduced mass the stretch of a bond to one of its atoms is too low, by up to about half where that atom is much the lighter. Reactants and products are each at their lowest found, and apart, from runs that aren't among those timed here. Atoms count as bonded within 1.22 times the sum of their covalent radii plus 0.1 Å, and hollows of different stacking aren't told apart.", "search": "The learned potential PET-MAD began 18 scans and 40 guesses with the bonds half made, and refined the lowest, which it also tried at 24 other places. Another learned potential climbed from 32 copies of the lowest tops. DFT tried 3 of the lowest paths, and a lower one may exist. Moves between sites and conformers are taken to be faster than the step. One calculator jumped between all these structures, which is the likely cause of any warning on its trajectory's energy.", "known_errors": ["Against 15 barriers of small molecules on Ru, Rh, Ir and NiAl, derived from measurements (three are those of functionals that match molecular beams, one of them RPBE), the mean absolute error was 0.41 eV (46% of the mean size) in rev-vdW-DF2, 0.50 (55%) in r²SCAN+rVV10, 0.35 (39%) in optB88-vdW and 0.16 (18%) in RPBE. On average rev-vdW-DF2 put the 7 from the gas 0.56 eV (77%) too low, the 5 splittings on the surface 0.29 eV (31%) too low and the 3 recombinations 0.28 eV (22%) too high. In rev-vdW-DF2, 29 differences between them of over 0.2 eV (0.87 on average) were 58% off, and 86% had the right sign. So rev-vdW-DF2 missed our pass mark (0.2 eV and 25%, with differences under 50% off and 85% right in sign). RPBE met it. Trends between faces are barely tested. No measured case had a halogen, a precursor or a large ligand, or was on Mo or a silicide.", "A random 162 steps were searched again on PET-MAD alone, about three times as hard and from another seed. In rev-vdW-DF2 its top was over 0.1 eV lower (about 14% of a typical barrier) in 24, and that much higher in 11. Only 10 of the lower ones were converged saddles that lead to the products, and those were at most 0.5 eV lower.", "As a test of the program alone, VASP made r²SCAN+rVV10 single points on the same structures for 1099 steps of smaller fragments without spin. Its barriers differed from our DFT code's by a mean 0.004 eV (0.6% of their mean size), and by at most 0.03."], "outcome": "The top is a saddle that was converged on DFT's forces, with a negative curvature along its mode. DFT relaxations from its two sides gave the structures before and after it. Those could stop at 0.05 eV/Å, so either may be a shelf and no true minimum.", "top_above_the_reactants_eV": {"rev-vdW-DF2": 0.42, "r²SCAN+rVV10": 0.37, "optB88-vdW": 0.37, "RPBE": 0.24, "range": "0.18 eV, 51% of their mean size (0.05 eV without RPBE)"}, "rates": {"about": "By transition-state theory, at kT/h over the highest in free energy of the top and the two sides, with no tunnelling, diffusion or count of equivalent paths. Where two fragments meet, a constant is per site, and is to be multiplied by both coverages. The adsorbate's atoms vibrate harmonically on a rigid slab, with imaginary modes and those under 50 cm⁻¹ raised to that, which understates the entropy of what is loosely bound.", "°C": [200, 300, 400], "forward": {"rev-vdW-DF2_zero_point_change_to_the_top_eV": 0.04, "rev-vdW-DF2_prefactor_over_the_top_at_300_°C_per_s": "9.8e+12", "log10_rate_constant_per_s": {"rev-vdW-DF2": [8.1, 8.9, 9.6], "r²SCAN+rVV10": [8.5, 9.4, 9.9], "optB88-vdW": [8.6, 9.4, 9.9], "RPBE": [9.9, 10.5, 10.9], "range": [1.8, 1.6, 1.3], "range_without_RPBE": [0.5, 0.5, 0.3]}}}, "in_rev-vdW-DF2": {"apart": {"cyclo[C(CH3)CH(SiI2)CHCHCH]*": "C to 1 Sc (×6); H to 1 Sc; I to 1 Sc (×2)", "(MeCp)*": "C to 1 Sc (×6)"}, "along_the_path": {"before": {"eV_against_the_top_on_the_structures_mesh": -0.44, "parting_C12–Si14_Å": 1.98, "bonded": "C to 1 Sc (×6); H to 1 Sc; I to 1 Sc (×2)"}, "top": {"eV_against_the_top_on_the_structures_mesh": 0.0, "parting_C12–Si14_Å": 2.74, "bonded": "C to 1 Sc (×6); I to 1 Sc (×2)"}, "after": {"eV_against_the_top_on_the_structures_mesh": -0.18, "parting_C12–Si14_Å": 3.88, "bonded": "C to 1 Sc (×6); I to 1 Sc (×2)"}}, "at_the_top": {"bonds_to_the_slab_Å": {"C1–Sc(s)": [2.64], "C5–Sc(s)": [2.53], "C6–Sc(s)": [2.58], "C8–Sc(s)": [2.57], "C10–Sc(s)": [2.51], "C12–Sc(s)": [2.52], "I15–Sc(s)": [3.0], "I16–Sc(s)": [3.0]}, "own_bonds_Å": {"C1–C5": 1.5, "C5–C6": 1.42, "C6–C8": 1.42, "C8–C10": 1.41, "C5–C12": 1.44, "C10–C12": 1.43, "Si14–I15": 2.67, "Si14–I16": 2.7}, "bader_charge_e": -1.34, "bader_charges_e": {"C1": -0.05, "C5": -0.14, "C6": -0.14, "C8": -0.13, "C10": -0.16, "C12": -0.2, "Si14": 0.51, "I15": -0.54, "I16": -0.55}, "work_function_eV": {"clean": 2.93, "with_it": 3.6}, "d_band_centre_of_the_bonded_atoms_when_clean_eV": 1.38, "moment_of_the_cell_μB": 0.7, "largest_move_of_a_slab_atom_Å": 0.38, "wavenumbers_cm-1": "133i 22 36 42 67 73 77 88 98 113 185 205 223 230 265 306 308 432 570 585 618 720 740 762 831 844 914 947 978 1007 1033 1062 1201 1221 1317 1326 1369 1394 1448 1459 1472 2763 2834 2933 3058 3108 3124 3141", "structure_Å": "C1 0.00 0.00 2.59; H2 -0.23 -0.25 3.64; H3 0.36 -0.97 2.17; H4 -0.98 0.32 2.16; C5 1.04 1.07 2.49; C6 0.82 2.47 2.65; H7 -0.15 2.95 2.76; C8 2.08 3.11 2.75; H9 2.23 4.18 2.89; C10 3.09 2.13 2.63; H11 4.17 2.30 2.67; C12 2.46 0.86 2.51; H13 2.92 -0.04 2.10; Si14 3.43 -0.92 4.35; I15 5.70 -0.66 2.98; I16 2.51 -3.12 3.09; Sc(s) -0.42 -0.54 0.04; Sc(s) 1.98 2.11 0.38; Sc(s) 5.00 -0.58 0.06; Sc(s) 2.49 -3.24 0.10"}}, "notes": ["SiI2* has no energy, as it relaxed to SiI* + I*.", "The top's structure and vibrations were found without spin. Its single point has spin, which lowers it by 0.03 eV in rev-vdW-DF2."], "run_times": ["a search for a fragment's poses with the learned potential PET-MAD (80 atoms): 690 s on 16 vCPUs (AMD EPYC).", "a search for a step's saddles with the learned potential PET-MAD (80 atoms): 2,207 s on 16 vCPUs (Intel Xeon).", "rev-vdW-DF2 search for a saddle and its ends in our DFT code, with the learned potential PET-MAD choosing the steps, 2 runs (80 atoms): 535 to 821 s each on 16 vCPUs (AMD EPYC, Intel Xeon).", "rev-vdW-DF2 relaxation of a slab in our DFT code (64 atoms): 66 s on 16 vCPUs (Intel Xeon).", "rev-vdW-DF2 single point on a slab in our DFT code, with a search for lower electronic states, 3 runs (64 to 80 atoms): 26 to 311 s each on 16 vCPUs (AMD EPYC, Intel Xeon).", "r²SCAN+rVV10 single point on a slab in our DFT code, with a search for lower electronic states, 2 runs (64 to 80 atoms): 99 to 301 s each on 16 vCPUs (AMD EPYC).", "optB88-vdW single point on a slab in our DFT code, with a search for lower electronic states, 2 runs (64 to 80 atoms): 34 to 190 s each on 16 vCPUs (AMD EPYC).", "RPBE single point on a slab in our DFT code, with a search for lower electronic states, 2 runs (64 to 80 atoms): 48 to 160 s each on 16 vCPUs (AMD EPYC, Intel Xeon).", "searches for saddles and their ends with a learned potential, and not DFT (80 atoms): 13 s on one shared H100.", "rev-vdW-DF2 force constants of an adsorbate by finite differences in our DFT code, 3 runs (80 atoms): 527 to 697 s each on 16 vCPUs (AMD EPYC, Intel Xeon)."]}